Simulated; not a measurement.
{"title": "Dissociative adsorption, on Mo(110), with half a layer of O in threefold hollows (2×1): NH₃ dissociates at a bond to H", "sort": "dissociative adsorption", "process": "Steps of this sort occur in chemical vapour and atomic layer deposition. These molecules and this surface are one of many combinations that were calculated for comparison, and need not be a working process.", "equation": "NH₃ → NH₂* + H*", "notation": "A star marks what is bound to the surface.", "surface": "Mo(110), with half a layer of O in threefold hollows (2×1)", "molecules": ["NH₃, ammonia"], "series": [{"series": "on several surfaces: NH₃ dissociates at a bond to H", "what_changes": "the surface", "here": "Mo(110), with half a layer of O in threefold hollows (2×1)"}, {"series": "on Mo(110), with half a layer of O in threefold hollows (2×1): HY dissociates at a bond to H", "what_changes": "the molecule HY", "here": "NH₃"}], "method": {"slab": "The slab was cut from the bulk crystal, with 4 atomic layers. The lowest 2 are held at the bulk's places. The cell has r²SCAN+rVV10's own lattice constants. The pattern of O is borrowed from W(110). For this record DFT relaxed all but the 32 held atoms of the slab's 72 (Mo₆₄O₈), in a periodic cell of 10.89 by 10.89 Å at 109° (1.12 nm²) that is 22.5 Å high.", "dft": "Plane-wave PAW DFT in our DFT code, with a cutoff of 540 eV (around which the plane waves fade out), a 3×3 mesh of k-points centred on Γ, Gaussian smearing of 0.2 eV and a dipole correction. Each gas is one molecule in a box, at the same cutoff. Structures were converged on r²SCAN+rVV10's own forces, to 0.03 eV/Å unless a doubt says otherwise, by our optimiser, in which a learned potential only chooses the next point. Each energy is then a single point with a search for lower electronic states, magnetic ones included. The values in rev-vdW-DF2 and RPBE are such single points on r²SCAN+rVV10's structures, and not those methods' own minima or saddles. RPBE has no dispersion term, so can put a state that dispersion binds, as it does a large adsorbed molecule, far too high.", "search": "Paths were searched with the potential PET-MAD (PET-MAD-S 1.6, learned from r²SCAN without spin), with D3(BJ) added. From 8 choices of reacting atoms it relaxed 197 poses with the bonds half made, tried to climb from 25 of them to saddles, and drove the bonds from 20 other starts, and found 40 paths, repeats included. The choices were of these sorts: with the molecule's H brought to an O atom bonded to three Mo, and its N to a Mo atom bonded to ten Mo and one O; with the molecule's H brought to an O atom bonded to three Mo, and its N to a Mo atom bonded to ten Mo and two O; over one Mo atom; with the molecule's H brought to a Mo atom bonded to ten Mo and one O, and its N to a Mo atom bonded to ten Mo and one O; with the molecule's H brought to a Mo atom bonded to ten Mo and two O, and its N to a Mo atom bonded to ten Mo and one O; with the molecule's H brought to a Mo atom bonded to ten Mo and one O, and its N to a Mo atom bonded to ten Mo and two O. A second learned potential made 150 further searches for saddles and relaxed 200 poses of the adsorbed gas. 7 of the lowest paths were then tried in DFT. The record gives one that runs downhill from the gas if there is one, and otherwise the lowest, preferring those without side reactions. Each saddle has a negative curvature in DFT, and was followed down on both sides. A lower path, or another reaction altogether, may exist. Any barrier between the gas and the path's start wasn't searched for in DFT.", "zero_point_terms": "They are harmonic, from the vibrations of 9 atoms at and around the reacting bonds, with all the others held. Each is for r²SCAN+rVV10's own states, and needn't suit a method whose value is between others.", "warnings": "The optimiser's points go through the program's interface for dynamics, which can warn of a trajectory's energy whenever the search jumps to an unrelated structure. A real change of electronic state at a given structure shows against its single point, and is then listed as a doubt."}, "known_errors": ["This sort of step missed our check against measurements. Against 10 barriers from the gas to the dissociation of H₂, CH₄ and NH₃ on elemental metals, derived from experiments, r²SCAN+rVV10 was off by 0.34 eV on average (55% of their mean size), and too low in 9. Of 24 differences over 0.3 eV between those cases, r²SCAN+rVV10 had the right sign in 24, and was off by 0.26 eV (35%) on average. Most of the references are for a rigid face, where ours relaxes. That of H₂ on Ru is on the way in from the gas, where ours is a later saddle. No precursor was checked.", "In 97 random steps of this kind, searched with one potential, a second search with twice the tries found a path more than 0.1 eV lower, or one with no barrier, in 16, where barriers averaged 0.9 eV. Three slower ones hadn't ended, and neither search can find a mechanism that wasn't among its routes.", "On our structures, mostly of non-metals, VASP's single points repeated 133 of r²SCAN+rVV10's barriers to 0.008 eV on average (1% of their mean size), and 159 reaction energies to 0.012 eV (1%). A finer k-mesh moved such values by under 0.01 eV on average (under 1%), and by 0.17 eV at most.", "Energies are electronic ones, extrapolated to no smearing, with no zero-point, thermal or entropy terms and no spin–orbit coupling. They hold for this slab and coverage, and the slab's size wasn't varied for this case."], "reacting_bonds": {"site_and_mechanism": "with the molecule's H brought to an O atom bonded to three Mo, and its N to a Mo atom bonded to ten Mo and two O", "bonds_to_break": ["H74–N73"], "pairs_that_the_search_drew_together": ["H74–O65", "N73–Mo61"]}, "outcome": "One saddle was found on the path.", "values": [{"quantity": "barrier", "definition": "The energy of the saddle less that of the path's start.", "eV": {"r²SCAN+rVV10": 1.0, "rev-vdW-DF2": 0.99, "RPBE": 1.1}, "agreement": "The slab's 2 methods with dispersion span 0.01 eV, or 1% of r²SCAN+rVV10's value.", "zero_point_term_to_add_eV": {"r²SCAN+rVV10": -0.18}}, {"quantity": "saddle's energy from the gas", "definition": "The energy of the saddle less that of the reactants apart. It's negative where the saddle lies below the gas's level.", "eV": {"r²SCAN+rVV10": -0.19, "rev-vdW-DF2": -0.1, "RPBE": 0.57}, "agreement": "The slab's 2 methods with dispersion agree on the sign, and span 0.09 eV, or 47% of r²SCAN+rVV10's value. RPBE, without dispersion, has the opposite sign to r²SCAN+rVV10.", "zero_point_term_to_add_eV": {"r²SCAN+rVV10": -0.05}}, {"quantity": "reverse barrier", "definition": "The energy of the saddle less that of the path's end.", "eV": {"r²SCAN+rVV10": 0.66, "rev-vdW-DF2": 0.61, "RPBE": 0.57}, "agreement": "The slab's 2 methods with dispersion span 0.05 eV, or 8% of r²SCAN+rVV10's value.", "zero_point_term_to_add_eV": {"r²SCAN+rVV10": -0.14}}, {"quantity": "adsorption energy", "definition": "The energy of the path's start less that of the reactants apart. It's negative where the gas binds, before it reacts. Only places near the reacting sites were searched.", "eV": {"r²SCAN+rVV10": -1.18, "rev-vdW-DF2": -1.1, "RPBE": -0.54}, "agreement": "The slab's 2 methods with dispersion agree on the sign, and span 0.08 eV, or 7% of r²SCAN+rVV10's value. RPBE, without dispersion, has the same sign as r²SCAN+rVV10.", "zero_point_term_to_add_eV": {"r²SCAN+rVV10": 0.12}}, {"quantity": "reaction energy", "definition": "The energy of the path's end less that of the reactants apart. It's negative where the step releases energy. The product is the minimum in which this path ends, and may not be the lowest.", "eV": {"r²SCAN+rVV10": -0.85, "rev-vdW-DF2": -0.71, "RPBE": 0.0}, "agreement": "The slab's 2 methods with dispersion agree on the sign, and span 0.14 eV, or 16% of r²SCAN+rVV10's value.", "zero_point_term_to_add_eV": {"r²SCAN+rVV10": 0.09}}, {"quantity": "reaction energy to the lowest product found", "definition": "The same equation's energy, to the lowest product of a separate search over sites and conformers, which a learned potential proposed and DFT relaxed. No path to that product was calculated. This case's series take this value. Its route or site, before it relaxed: over one Mo atom. In it N73 is bonded to H76, H75, Mo50 and Mo49; H74 is bonded to Mo52, Mo49 and Mo64.", "eV": {"r²SCAN+rVV10": -1.54, "rev-vdW-DF2": -1.35, "RPBE": -0.56}, "agreement": "The slab's 2 methods with dispersion agree on the sign, and span 0.19 eV, or 12% of r²SCAN+rVV10's value. RPBE, without dispersion, has the same sign as r²SCAN+rVV10."}], "rate_constants": {"about": "log₁₀ of rates in s⁻¹ over one saddle at one site, by harmonic transition-state theory. Each takes its method's energies, and r²SCAN+rVV10's quantum vibrations of the atoms that the zero-point terms cover, with those under 50 cm⁻¹ raised to that. The spread is that of the methods with dispersion. It isn't the whole error, since tunnelling, other paths, anharmonic motion and the other atoms' entropy are left out. None is given where a barrier is too low for the theory, or from a molecule that the method binds by under 3kT. They haven't been checked against measurements, and aren't rates of growth or etching.", "tables": [{"of": "From the gas over the saddle. It's for a free site and an ideal gas at 1 Torr, and holds while adsorbed molecules mostly desorb again. None is given where they would mostly fill the site.", "rates": [{"celsius": 300, "log10_per_second": {"r²SCAN+rVV10": 4.3, "rev-vdW-DF2": 3.5, "RPBE": -2.3}, "spread_in_decades": 0.8}, {"celsius": 400, "log10_per_second": {"r²SCAN+rVV10": 4.0, "rev-vdW-DF2": 3.4, "RPBE": -1.6}, "spread_in_decades": 0.6}]}, {"of": "From the path's start over the saddle. The molecule can desorb instead, so this doesn't rank gases by how readily they react.", "rates": [{"celsius": 100, "log10_per_second": {"r²SCAN+rVV10": 1.2, "rev-vdW-DF2": 1.3, "RPBE": -0.3}, "spread_in_decades": 0.1}, {"celsius": 200, "log10_per_second": {"r²SCAN+rVV10": 3.6, "rev-vdW-DF2": 3.6, "RPBE": 2.4}, "spread_in_decades": 0.0}, {"celsius": 300, "log10_per_second": {"r²SCAN+rVV10": 5.1, "rev-vdW-DF2": 5.2, "RPBE": 4.2}, "spread_in_decades": 0.1}, {"celsius": 400, "log10_per_second": {"r²SCAN+rVV10": 6.2, "rev-vdW-DF2": 6.3, "RPBE": 5.4}, "spread_in_decades": 0.1}]}, {"of": "Backwards from the path's end over the saddle.", "rates": [{"celsius": 100, "log10_per_second": {"r²SCAN+rVV10": 5.9, "rev-vdW-DF2": 6.5, "RPBE": 7.1}, "spread_in_decades": 0.6}, {"celsius": 200, "log10_per_second": {"r²SCAN+rVV10": 7.4, "rev-vdW-DF2": 8.0, "RPBE": 8.4}, "spread_in_decades": 0.6}, {"celsius": 300, "log10_per_second": {"r²SCAN+rVV10": 8.4, "rev-vdW-DF2": 8.9, "RPBE": 9.2}, "spread_in_decades": 0.5}, {"celsius": 400, "log10_per_second": {"r²SCAN+rVV10": 9.2, "rev-vdW-DF2": 9.5, "RPBE": 9.8}, "spread_in_decades": 0.3}]}]}, "states": {"about": "All of these are r²SCAN+rVV10's, unless a key names another method. An atom's number is its place in the cell, and a bonded neighbour is any atom within about 1.3 times the sum of the covalent radii, which at a saddle can be a mere contact. Energies count from the surface before the step, with any arriving gas far away. An imaginary wavenumber is from DFT's curvature along a direction that the optimiser's model gave, so its size is a lower limit. Stiff vibrations are the harmonic ones above 1300 cm⁻¹, of the atoms around the reacting bonds alone. Where a molecule has no bound empty level, its LUMO is a state of its box. A d band's centre is taken from 10 eV below the Fermi level to 5 eV above. The dipole is the whole cell's, and is positive where its positive end is on top.", "in_order": [{"state": "the surface before the step", "is": "a minimum", "bonded_neighbours_Å": {"Mo61": "O72 2.04, O69 2.05, 10 Mo at 2.60 to 3.17", "O65": "Mo49 2.02, Mo54 2.04, Mo53 2.05"}, "bader_charges_e": {"Mo61": 0.62, "O65": -1.09}, "work_function_eV": 5.17, "d_band_centres_from_the_fermi_level_eV": {"Mo61": -0.45}, "dipole_e_Å": -0.25}, {"state": "the arriving gas", "is": "a molecule of NH₃", "lengths_Å": {"H74–N73": 1.01}, "stiff_vibrations_per_cm": [1670, 1671, 3475, 3592, 3594], "bonded_neighbours_Å": {"N73": "H76 1.01, H74 1.01, H75 1.01", "H74": "N73 1.01"}, "bader_charges_e": {"N73": -1.05, "H74": 0.35}, "homo_lumo_gap_eV": {"r²SCAN+rVV10": 6.23}}, {"state": "the path's start", "is": "a minimum", "energy_eV": -1.18, "lengths_Å": {"H74–N73": 1.02, "H74–O65": 2.56, "N73–Mo61": 3.24}, "stiff_vibrations_per_cm": [1632, 1638, 3413, 3522, 3543], "bonded_neighbours_Å": {"Mo61": "O69 2.04, O72 2.05, 10 Mo at 2.59 to 3.19", "O65": "Mo54 2.00, Mo53 2.02, Mo49 2.12", "N73": "H75 1.02, H76 1.02, H74 1.02, Mo49 2.30", "H74": "N73 1.02"}, "bader_charges_e": {"Mo61": 0.63, "O65": -1.11, "N73": -1.12, "H74": 0.42, "sum over the atoms from the gas": 0.12}, "work_function_eV": 4.36, "dipole_e_Å": 0.25, "other_bonds_since_the_reactants": "Mo49–N73 formed"}, {"state": "the saddle", "is": "a saddle", "energy_eV": -0.19, "lengths_Å": {"H74–N73": 1.45, "H74–O65": 1.15, "N73–Mo61": 2.59}, "imaginary_wavenumber_per_cm": 1104, "stiff_vibrations_per_cm": [1322, 1529, 1600, 3447, 3532], "bonded_neighbours_Å": {"Mo61": "O69 2.04, O72 2.07, 10 Mo at 2.55 to 3.19, N73 2.59", "O65": "H74 1.15, Mo53 2.10, Mo54 2.10, Mo49 2.20", "N73": "H76 1.02, H75 1.02, Mo49 2.19, Mo61 2.59", "H74": "O65 1.15, Mo49 2.17"}, "bader_charges_e": {"Mo61": 0.77, "O65": -1.19, "N73": -1.27, "H74": 0.58, "sum over the atoms from the gas": 0.1}, "work_function_eV": 4.68, "dipole_e_Å": 0.06, "other_bonds_since_the_reactants": "Mo49–N73 formed"}, {"state": "the path's end", "is": "a minimum", "energy_eV": -0.85, "lengths_Å": {"H74–N73": 2.93, "H74–O65": 0.96, "N73–Mo61": 2.16}, "stiff_vibrations_per_cm": [1557, 3427, 3513, 3769], "bonded_neighbours_Å": {"Mo61": "O69 2.05, O72 2.10, N73 2.16, 10 Mo at 2.57 to 3.21", "O65": "H74 0.96, Mo53 2.12, Mo54 2.17, Mo49 2.19", "N73": "H75 1.02, H76 1.02, Mo49 2.12, Mo61 2.16", "H74": "O65 0.96"}, "bader_charges_e": {"Mo61": 0.89, "O65": -1.23, "N73": -1.22, "H74": 0.62, "sum over the atoms from the gas": 0.15}, "work_function_eV": 4.37, "dipole_e_Å": 0.25, "other_bonds_since_the_reactants": "Mo49–N73 formed"}]}, "structures": {"about": "Positions in Å of the reacting groups and the atoms that hold them, with the vacuum along +z. The slab is periodic in its plane, so two bonded atoms may be printed a cell apart. The minima and saddles are r²SCAN+rVV10's.", "the path's start": "Mo49 3.48 5.15 12.78; Mo53 6.36 5.11 12.69; Mo54 5.46 7.67 12.67; Mo61 0.89 5.10 12.66; O65 5.04 6.11 13.85; N73 3.09 4.87 15.03; H74 3.92 4.38 15.37; H75 3.09 5.79 15.47; H76 2.26 4.36 15.33", "the saddle": "Mo49 3.50 5.14 12.64; Mo53 6.38 5.10 12.72; Mo54 5.45 7.67 12.70; Mo61 0.95 5.12 12.74; O65 4.99 6.06 13.97; N73 2.67 5.45 14.65; H74 4.06 5.84 14.61; H75 2.18 6.24 15.06; H76 2.51 4.64 15.24", "the path's end": "Mo49 3.51 5.13 12.77; Mo53 6.39 5.11 12.70; Mo54 5.47 7.69 12.67; Mo61 0.94 5.13 12.77; O65 5.05 6.05 14.03; N73 2.25 5.31 14.47; H74 5.02 6.08 14.99; H75 2.16 6.16 15.02; H76 2.14 4.51 15.10"}, "run_times": ["search for the step's paths with the learned potential PET-MAD and D3(BJ) (76 atoms): 704 s on 16 vCPUs (Intel Xeon).", "first guesses at the step's saddles with the learned potential PET-MAD and D3(BJ) (76 atoms): 181 s on 16 vCPUs (AMD EPYC).", "searches for saddles and their ends with a learned potential, and not DFT, 3 runs (76 atoms): 4 to 61 s each on one shared H100.", "turning groups about their bonds, with no energies: 3 s on 4 vCPUs (Intel Xeon).", "relaxations with a learned potential, and not DFT, 2 runs (76 atoms): 10 to 20 s each on one shared H100.", "checks of the proposed structures with the learned potential PET-MAD and D3(BJ), 2 runs (76 atoms): 22 to 72 s each on 8 vCPUs (AMD EPYC).", "r²SCAN+rVV10 relaxation in our DFT code, with the learned potential PET-MAD choosing the steps, 7 runs (72 to 76 atoms): 130 to 388 s each on 16 vCPUs (AMD EPYC, Intel Xeon, Intel Xeon 6975P-C).", "r²SCAN+rVV10 single point in our DFT code, with a search for lower electronic states, 10 runs (72 to 76 atoms): 612 to 1,288 s each on 16 vCPUs (AMD EPYC, AMD EPYC 9755, Intel Xeon).", "r²SCAN+rVV10 relaxation of a molecule in our DFT code, with the learned potential PET-MAD choosing the steps (4 atoms): 14 s on 8 vCPUs (AMD EPYC).", "r²SCAN+rVV10 single point of a molecule in our DFT code, with a search for lower electronic states (4 atoms): 18 s on 8 vCPUs (AMD EPYC).", "r²SCAN+rVV10 search for saddles and their ends in our DFT code, with the learned potential PET-MAD choosing the steps (76 atoms): 6,303 s on 16 vCPUs (Intel Xeon).", "search for the lowest product with the learned potential PET-MAD and D3(BJ) (76 atoms): 238 s on 16 vCPUs (AMD EPYC).", "rev-vdW-DF2 single point in our DFT code, with a search for lower electronic states, 2 runs (72 to 76 atoms): 384 to 599 s each on 16 vCPUs (AMD EPYC, Intel Xeon).", "RPBE single point in our DFT code, with a search for lower electronic states, 2 runs (72 to 76 atoms): 362 to 513 s each on 16 vCPUs (Intel Xeon).", "rev-vdW-DF2 single point of a molecule in our DFT code, with a search for lower electronic states (4 atoms): 10 s on 8 vCPUs (AMD EPYC).", "RPBE single point of a molecule in our DFT code, with a search for lower electronic states (4 atoms): 6 s on 8 vCPUs (AMD EPYC).", "rev-vdW-DF2 single points on 3 structures in our DFT code, with a search for lower electronic states (76 atoms): 3,159 s on 16 vCPUs (Intel Xeon).", "RPBE single points on 3 structures in our DFT code, with a search for lower electronic states (76 atoms): 1,271 s on 16 vCPUs (Intel Xeon).", "r²SCAN+rVV10 force constants by finite differences in our DFT code, 4 runs (72 to 76 atoms): 1,347 to 3,264 s each on 16 vCPUs (AMD EPYC, Intel Xeon).", "r²SCAN+rVV10 force constants by finite differences in our DFT code (4 atoms): 44 s on 8 vCPUs (AMD EPYC)."]}